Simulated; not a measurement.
{"material": "amorphous Hf₈₅Al₁₅ oxynitride with 13% N", "nominal_atomic_percent": {"Al": 5.34, "Hf": 30.28, "N": 8.37, "O": 56.01}, "how_its_cells_were_made": "The learned potential PET-MAD-S 1.6 cooled 6 melts of about 102 atoms (starting temperature 4300 to 4500 K) at 95 to 300 K/ps, with its pressure corrected to DFT's, to 45% of their starting temperature, and then to 300 K in a few ps. VASP, in r²SCAN+rVV10 without spin, then relaxed each glass's atoms and volume at 0 K. Springs kept the hot anions from pairing. So fast a quench leaves more disorder than a real glass has, and the composition may really crystallise or unmix.", "cell": "Number 5 of 6. One cell's values scatter about the glass's.", "atoms_in_the_cell": {"Al": 5, "Hf": 32, "N": 9, "O": 58}, "structure": {"method": "A learned potential's quench, last relaxed in r²SCAN+rVV10 by our DFT code.", "cubic_cell_side_angstrom": 10.894, "positions_angstrom": {"Al": [[2.11, 5.66, 8.98], [7.65, 7.32, 5.55], [2.81, 1.05, 2.07], [10.01, 9.18, 6.62], [2.41, 5.58, 1.88]], "Hf": [[9.04, 10.42, 3.52], [4.58, 6.74, 7.41], [3.33, 8.34, 2.38], [2.14, 7.23, 5.45], [8.82, 2.38, 0.18], [4.64, 6.57, 10.85], [7.1, 4.11, 6.67], [10.17, 1.63, 6.08], [8.21, 5.67, 0.51], [7.03, 7.96, 2.65], [4.53, 2.3, 4.56], [4.45, 3.38, 8.74], [9.63, 0.02, 9.07], [0.45, 4.47, 0.11], [6.1, 10.8, 1.79], [6.47, 0.63, 9.49], [1.43, 1.83, 9.24], [7.76, 2.83, 3.51], [3.6, 10.4, 10.47], [0.09, 2.7, 2.71], [1.55, 10.49, 4.59], [10.22, 5.19, 5.19], [4.17, 0.37, 7.25], [4.94, 5.34, 3.94], [7.34, 8.21, 8.5], [1.83, 9.18, 8.06], [0.53, 10.53, 0.91], [2.17, 3.94, 6.4], [10.57, 7.69, 2.33], [10.57, 7.36, 9.72], [5.48, 2.98, 1.23], [7.18, 0.97, 6.5]], "N": [[7.79, 9.84, 2.05], [10.85, 9.75, 2.83], [2.5, 8.8, 4.16], [6.34, 3.57, 4.9], [1.55, 10.69, 9.83], [4.27, 1.29, 9.23], [1.22, 1.61, 1.42], [2.39, 3.57, 8.62], [4.09, 6.27, 2.25]], "O": [[9.52, 3.79, 4.0], [0.69, 8.28, 6.42], [10.78, 2.76, 10.04], [5.66, 7.46, 9.2], [6.16, 10.51, 7.72], [4.26, 1.23, 1.12], [8.07, 4.08, 10.25], [1.33, 5.36, 5.02], [3.56, 2.25, 6.57], [0.15, 1.17, 7.85], [8.87, 10.84, 7.08], [6.87, 1.58, 0.48], [1.23, 4.33, 2.2], [5.23, 9.13, 2.58], [8.67, 6.97, 2.11], [10.34, 6.87, 4.17], [10.51, 10.42, 5.41], [3.21, 8.13, 6.94], [7.93, 9.87, 9.47], [1.65, 7.52, 9.16], [3.87, 5.84, 9.13], [2.43, 5.77, 7.18], [6.62, 6.58, 4.14], [3.72, 8.29, 0.25], [8.7, 8.07, 6.88], [2.6, 10.19, 1.55], [5.0, 4.08, 10.58], [10.31, 6.17, 0.53], [7.14, 3.99, 1.95], [8.5, 6.98, 9.65], [3.73, 9.72, 8.61], [10.76, 8.64, 0.35], [2.31, 10.68, 6.52], [8.34, 1.09, 4.75], [0.17, 3.51, 6.32], [0.49, 1.65, 4.41], [6.49, 6.71, 0.86], [5.36, 4.76, 7.41], [2.31, 5.38, 0.1], [4.13, 6.52, 5.28], [9.14, 1.62, 2.38], [3.57, 4.05, 4.93], [6.34, 7.49, 6.75], [1.58, 7.12, 2.14], [8.29, 1.54, 9.2], [3.06, 0.97, 3.8], [10.5, 9.15, 8.44], [4.39, 3.52, 2.76], [9.79, 3.81, 1.29], [9.79, 0.47, 0.11], [8.09, 8.71, 4.38], [6.21, 2.33, 7.77], [6.13, 1.58, 3.02], [0.3, 5.45, 9.19], [8.5, 2.67, 6.65], [5.65, 10.22, 10.8], [5.4, 0.69, 5.56], [8.37, 5.61, 6.05]]}}, "density": {"method": "The volume that VASP's r²SCAN+rVV10 gave after the learned potential's quench.", "known_error": "It was 4% from the measured density (root mean square) in 45 oxide glasses and dense films.", "g_per_cm3": 8.86}, "thermal_conductivity": {"method": "Calculated by the harmonic theory of Allen and Feldman, in r²SCAN+rVV10 without spin, by our plane-wave PAW DFT code. That relaxed the cell's atoms again at its volume, to 0.003 eV/Å, and found its force constants by perturbation theory, at 500 eV and Γ. They were interpolated to 4×4×4 wavevectors, with the long-ranged forces of the Born charges. A mode's diffusivity sums its couplings to the others by the heat flux, and we gave that sum's delta function a Gaussian's standard deviation of 1.1 meV, which is four spacings of the lower half of the modes. The modes have Bose–Einstein statistics, and the structure is frozen at every temperature. Anharmonicity, the long free paths of sound waves, any electrons' heat and a film's interfaces are left out.", "known_error": "It usually reads low, and it failed its check on films. For about 55 bulk oxide glasses at room temperature, it gave a median 0.8 of the measured value, and 0.65 to 1.1 for eight in ten. About a quarter of those were measured as diffusivities, which we multiplied by our own heat capacities. For 19 oxide and nitride films the median was 0.8 too, but that range was 0.5 to 1.6, and it predicted the changes between one laboratory's films no better than assuming none. In–Zn and In–Ga–Zn oxides read 0.45 to 0.75, and no oxide of Hf or Zr could be checked. Other temperatures are nearly unchecked, and the cold values can be much lower still, as Si₃N₄'s was at 100 K.", "at_300_k_w_per_m_k": 0.773, "along_x_y_and_z_at_300_k_w_per_m_k": [0.82, 0.728, 0.772], "by_temperature_w_per_m_k": {"100 K": 0.361, "150 K": 0.505, "200 K": 0.621, "250 K": 0.709, "300 K": 0.773, "400 K": 0.856, "500 K": 0.903, "600 K": 0.931}}, "dielectric_response": {"method": "Perturbation theory in r²SCAN+rVV10 by our DFT code, on a shifted 2×2×2 mesh, with the ions' part from the harmonic modes at Γ. One soft mode can dominate that part in a cell.", "known_error": "These weren't themselves checked against measurements. In 356 oxide cells both constants were a median 2% above those of a method in VASP, whose static constant erred by about 25% against measured oxides. That one was 1.6 to 1.8 times too high for five of nine films with much La or Zr, and only 0.4 to 0.6 of the four highest measured constants, those of Nb₂O₅, SrTa₂O₆, LaLuO₃ and a bismuth borate.", "electronic_dielectric_constant": 4.57, "static_dielectric_constant": 21.5, "mean_born_charges_e": {"Al": 3.02, "Hf": 4.9, "N": -3.07, "O": -2.49}}, "notes_on_the_results": {"remarks": ["1 of the 6 melts showed Bragg peaks at first, and ended amorphous only when cooled again, faster."]}, "run_times": ["r²SCAN+rVV10 relaxation, perturbation theory with a field and Allen–Feldman sums in our DFT code (104 atoms): 888 s on 16 vCPUs (AMD EPYC)."]}